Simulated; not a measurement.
{"formula": "Pd2AuF6", "space_group": "C2/m", "property": "electric field gradients and quadrupole couplings", "method": {"name": "r²SCAN+rVV10", "program": "dft", "known_error": "These runs use the DFT code's usual PAW data, as the ground state did."}, "notes": ["The gradients are for atoms at rest. Vzz is the tensor's principal value of largest size. A coupling is the size of eQVzz/h, for the isotope's tabulated quadrupole moment Q (Stone, IAEA, INDC(NDS)-0833, 2021). A site's number counts its element's sites in the structure's order.", "Spin–orbit coupling is left out, which can move the gradients at and beside Au. In our tests it moved some heavy elements' by next to nothing, and Bi's in Bi₂Se₃ by over half.", "The gradients are those of the magnetic state, whose order, uneven filling of the orbitals or slight distortion can give a site a gradient or an asymmetry that the structure's symmetry forbids. Where it makes a site's atoms differ, the largest is given. An NQR line leaves out the hyperfine field of that order, which would split it.", "The remaining notes are on the crystal's structure and ground state.", "Without a U, the gap in r²SCAN+rVV10 of a compound with moments on an open d shell can be several times too narrow.", "r²SCAN+rVV10 can choose the wrong magnetic order, or give one to a crystal that really has none."], "caution": "Some of these results are doubtful; see the notes after them.", "structure": {"cell": {"a": 12.371, "b": 6.84, "c": 3.285, "beta": 97.75}, "sites": [["Pd", "4e", 0.25, 0.25, 0], ["Au", "2c", 0, 0, 0.5], ["F", "4i", 0.2397, 0, 0.3027], ["F", "8j", 0.0939, 0.2313, 0.7862]], "relaxed_in": "r²SCAN+rVV10", "starting_structure": "a calculated one from the Alexandria database"}, "values": {"sites": {"Pd": {"Vzz_1e21_V_per_m2": null}, "Au": {"Vzz_1e21_V_per_m2": 3.56, "asymmetry": 0.87, "Vzz_axis": "at 51° to its shortest bond (to F)", "isotope": "197Au", "quadrupole_coupling_size_MHz": 47.1, "highest_NQR_line_MHz": 26.3}, "F1": {"Vzz_1e21_V_per_m2": -14.3, "asymmetry": 0.9}, "F2": {"Vzz_1e21_V_per_m2": 17.7, "asymmetry": 0.53}}}, "ground_state": {"method": "r²SCAN+rVV10", "program": "dft", "energy_above_hull_meV_per_atom": 150, "magnetic_order": "antiferromagnetic"}, "notes_on_the_results": {"notes": ["In 10²¹ V/m², Vzz comes out as −28.1 (asymmetry 0.08) at Pd. That isn't given as a value, since it's what is left of large parts that cancel, on which our codes have disagreed.", "By Löwdin's projections in the DFT code, Au's d orbitals hold 9.24 electrons, and dxy + dx²−y² − (dxz + dyz)/2 − dz² is +0.17, with z along the axis of Vzz. These counts move charge from anions to cations, so they compare only between sites with like neighbours, and to about 0.03 electron. A positive imbalance makes Vzz more positive, but uneven p orbitals, which aren't counted, often outweigh it.", "The gradient at Au is less sure than the known error says. Those of linear gold(I) were 11 to 38% too small, and those of square-planar gold(III) up to 1.9 mm/s off, most of all where the measured one is near zero.", "Where the asymmetry is near 1, Vzz's sign and axis say little."]}, "run_times": {"this_property": ["r²SCAN+rVV10 single point with electric field gradients (18 atoms, 162 k-points, spin-polarised): 58 s on 4 vCPUs (Intel Xeon).", "r²SCAN+rVV10 single point (18 atoms, 162 k-points, spin-polarised): 38 s on 16 vCPUs (AMD EPYC).", "Together these used 14 vCPU-minutes."]}}